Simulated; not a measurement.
{"formula": "BeSnAs2", "space_group": "I-42d", "property": "surface energy and band edges", "of": {"face": "(0 0 1)", "terminations": ["2 As, with BeSn at 1.41 Å beneath it as cut", "BeSn, with 2 As at 1.41 Å beneath it as cut"]}, "method": {"name": "r²SCAN on a slab", "program": "dft"}, "notes": ["The cut breaks 6.3 Be–As (2.28 Å) and 6.3 Sn–As (2.62 Å) bonds per nm², for the two new faces together.", "The slab's two sides differ, so its energy and stress are their means, and any pair of numbers is in the order of the terminations.", "The slab is bare and stoichiometric. A learned potential (PET-OMat) chose its cut.", "The values leave out spin–orbit coupling.", "The remaining notes are on the crystal's structure and ground state.", "With spin–orbit coupling a gap in r²SCAN is usually too narrow, so it needn't be nearer the real one than the gap without."], "caution": "Some of these results are doubtful; see the notes after them.", "structure": {"cell": {"a": 5.613, "c": 11.295}, "sites": [["Be", "4a", 0, 0, 0], ["Sn", "4b", 0, 0, 0.5], ["As", "8d", 0.1974, 0.25, 0.125]], "relaxed_in": "r²SCAN", "starting_structure": "a calculated one from the Materials Project", "slab": {"atoms": 64, "thickness_A": 22.6, "surface_cell": {"a": 7.94, "b": 7.94, "gamma": 90.0}}}, "values": {"mean_surface_energy_J_per_m2": null, "ionisation_energy_eV": null, "electron_affinity_eV": null}, "ground_state": {"method": "r²SCAN", "program": "dft", "energy_above_hull_meV_per_atom": 0, "magnetic_order": "none"}, "notes_on_the_results": {"notes": ["As cut, the slab has an electric field inside, from a polar cut or from charge that passes between its sides, and it wasn't relaxed. Another termination of this face needn't have one. Such a field tilts a slab's levels, and makes its energy depend on its thickness. So its figures are unreliable, and none is given as a value.", "The remaining notes are on the crystal's structure and ground state.", "At its size, the gap in r²SCAN is typically 20 to 40% too narrow, by our tests, and can be under half the real one."], "on_the_method": {"known_error": "None applies, since it gives no value."}}, "run_times": {"this_property": ["The learned potential PET-OMat, first guess at the structure, which DFT may not use (8 atoms): 7 s on 4 vCPUs (Intel Xeon).", "The learned potential PET-OMat, screening and relaxations of candidate slabs, 4 runs (at most 128 atoms): from 51 s (1 face) to 4.2 min (13 faces) on 16 vCPUs, summing to 7.2 min.", "r²SCAN relaxation in a fixed cell, 12 runs (cell with vacuum): from 18 s (24 atoms, 9 k-points, 5 steps) to 3.9 min (64 atoms, 24 k-points, 5 steps) on 16 vCPUs (AMD EPYC), summing to 15 min.", "r²SCAN single point, 25 runs: from 7 s (16 atoms, 90 k-points) to 4.0 min (48 atoms, 48 k-points, cell with vacuum) on 16 vCPUs, summing to 27 min.", "r²SCAN single point, 9 runs: from 8 s (8 atoms, 60 k-points) to 2.1 min (8 atoms, 1,040 k-points) on 4 vCPUs (AMD EPYC), summing to 5.8 min.", "r²SCAN single point with band energies, 3 runs (cell with vacuum): from 63 s (40 atoms, 25 k-points, bands at 20 k-points) to 2.5 min (64 atoms, 15 k-points, bands at 18 k-points) on 16 vCPUs (AMD EPYC), summing to 5.9 min.", "r²SCAN single point with band energies (8 atoms, 75 k-points, bands at 1 k-point): 5 s on 4 vCPUs (AMD EPYC).", "HSE06 single point with band energies, 2 runs (8 atoms, 75 k-points, bands at 1 k-point): 15 to 20 s each on 16 vCPUs (AMD EPYC).", "HSE06 single point, 4 runs (cell with vacuum): from 6.3 min (24 atoms, 9 k-points) to 38 min (48 atoms, 6 k-points) on 16 vCPUs (AMD EPYC), summing to 84 min.", "HSE06 single point, unfinished (48 atoms, 6 k-points, cell with vacuum): 5.0 h on 16 vCPUs (AMD EPYC).", "Together these used 118 vCPU-hours.", "These runs were for 7 cuts of its faces together."]}}